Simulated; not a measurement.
{"material": "amorphous Si₈₁La₁₉ oxynitride with 16% N", "nominal_atomic_percent": {"La": 6.87, "N": 10.21, "O": 53.61, "Si": 29.31}, "how_its_cells_were_made": "The learned potential PET-MAD-S 1.6 cooled 6 melts of about 101 atoms (starting temperature 3800 to 4400 K) at 83 to 97 K/ps, with its pressure corrected to DFT's, to 45% of their starting temperature, and then to 300 K in a few ps. VASP, in r²SCAN+rVV10 without spin, then relaxed each glass's atoms and volume at 0 K. Springs kept the hot anions from pairing. So fast a quench leaves more disorder than a real glass has, and the composition may really crystallise or unmix.", "cell": "Number 3 of 6. One cell's values scatter about the glass's.", "atoms_in_the_cell": {"La": 7, "N": 11, "O": 54, "Si": 30}, "structure": {"method": "A learned potential's quench, last relaxed in r²SCAN+rVV10 by our DFT code.", "cubic_cell_side_angstrom": 11.145, "positions_angstrom": {"La": [[9.8, 8.97, 1.57], [2.05, 2.79, 4.29], [2.81, 4.08, 0.05], [2.34, 8.45, 1.01], [7.85, 2.15, 7.96], [2.49, 8.51, 4.88], [3.62, 0.55, 7.44]], "N": [[4.55, 3.14, 4.04], [1.58, 0.56, 8.73], [8.9, 8.4, 6.22], [2.79, 6.82, 6.93], [6.67, 9.21, 5.55], [0.54, 4.68, 10.74], [3.03, 4.22, 8.34], [1.44, 10.72, 0.37], [0.24, 6.69, 1.61], [7.5, 9.6, 0.04], [7.32, 3.53, 3.82]], "O": [[4.69, 10.62, 0.86], [9.26, 5.75, 11.1], [5.98, 9.2, 2.63], [2.33, 7.13, 3.01], [3.64, 0.87, 5.13], [5.15, 8.07, 0.41], [0.67, 9.68, 2.56], [0.69, 5.21, 3.94], [7.37, 3.92, 0.22], [3.5, 6.34, 10.86], [1.66, 1.88, 6.47], [8.7, 5.49, 2.76], [5.27, 0.6, 3.11], [4.55, 7.91, 8.92], [7.11, 7.15, 4.04], [1.03, 2.18, 10.81], [7.22, 9.15, 8.39], [8.57, 2.45, 5.88], [5.49, 10.71, 9.54], [2.09, 8.31, 9.19], [5.03, 3.76, 10.11], [11.07, 7.48, 10.42], [9.97, 3.11, 3.17], [3.39, 9.71, 2.88], [2.21, 4.59, 2.16], [6.08, 1.57, 11.03], [6.18, 6.28, 9.91], [0.85, 6.01, 8.49], [4.55, 7.78, 4.53], [0.06, 7.14, 5.61], [10.89, 8.37, 7.99], [0.02, 9.78, 5.78], [0.11, 2.93, 8.48], [7.06, 6.83, 7.36], [5.2, 2.26, 8.01], [8.01, 4.78, 8.93], [6.27, 1.37, 5.3], [1.05, 4.75, 6.34], [3.36, 9.41, 7.05], [3.48, 1.19, 10.46], [10.49, 0.87, 7.19], [1.75, 1.22, 2.67], [8.32, 1.12, 3.5], [5.95, 5.43, 2.59], [7.49, 7.4, 1.51], [9.64, 4.91, 5.14], [8.8, 9.32, 3.52], [5.23, 3.33, 1.56], [10.81, 1.0, 4.5], [9.51, 3.15, 10.26], [8.78, 10.93, 5.67], [5.71, 4.73, 7.75], [8.0, 0.34, 9.15], [10.44, 0.63, 1.93]], "Si": [[8.92, 4.24, 3.79], [10.53, 8.39, 6.44], [9.88, 1.46, 3.21], [2.09, 5.4, 7.54], [0.02, 3.27, 10.07], [6.72, 5.74, 8.48], [11.14, 5.51, 5.36], [7.61, 2.05, 4.67], [8.57, 4.47, 10.46], [5.99, 8.28, 4.31], [8.31, 9.51, 5.03], [3.23, 8.07, 7.96], [0.93, 0.06, 1.92], [5.96, 3.15, 0.15], [0.73, 1.6, 7.74], [4.89, 1.54, 4.41], [6.55, 8.65, 1.0], [4.8, 7.08, 10.28], [7.38, 8.37, 7.0], [1.79, 0.75, 10.36], [10.36, 0.11, 5.79], [7.3, 6.3, 2.7], [4.73, 10.41, 2.46], [7.13, 10.22, 9.63], [10.89, 6.03, 0.15], [4.61, 3.72, 8.43], [1.36, 5.89, 2.62], [0.68, 7.52, 8.99], [4.91, 0.47, 10.76], [5.73, 3.87, 3.09]]}}, "density": {"method": "The volume that VASP's r²SCAN+rVV10 gave after the learned potential's quench.", "known_error": "It was 4% from the measured density (root mean square) in 45 oxide glasses and dense films.", "g_per_cm3": 3.4}, "thermal_conductivity": {"method": "Calculated by the harmonic theory of Allen and Feldman, in r²SCAN+rVV10 without spin, by our plane-wave PAW DFT code. That relaxed the cell's atoms again at its volume, to 0.003 eV/Å, and found its force constants by perturbation theory, at 500 eV and Γ. They were interpolated to 4×4×4 wavevectors, with the long-ranged forces of the Born charges. A mode's diffusivity sums its couplings to the others by the heat flux, and we gave that sum's delta function a Gaussian's standard deviation of 1.4 meV, which is four spacings of the lower half of the modes. The modes have Bose–Einstein statistics, and the structure is frozen at every temperature. Anharmonicity, the long free paths of sound waves, any electrons' heat and a film's interfaces are left out.", "known_error": "It usually reads low, and it failed its check on films. For about 55 bulk oxide glasses at room temperature, it gave a median 0.8 of the measured value, and 0.65 to 1.1 for eight in ten. About a quarter of those were measured as diffusivities, which we multiplied by our own heat capacities. For 19 oxide and nitride films the median was 0.8 too, but that range was 0.5 to 1.6, and it predicted the changes between one laboratory's films no better than assuming none. In–Zn and In–Ga–Zn oxides read 0.45 to 0.75, and no oxide of Hf or Zr could be checked. Other temperatures are nearly unchecked, and the cold values can be much lower still, as Si₃N₄'s was at 100 K.", "at_300_k_w_per_m_k": 0.79, "along_x_y_and_z_at_300_k_w_per_m_k": [0.742, 0.812, 0.817], "by_temperature_w_per_m_k": {"100 K": 0.385, "150 K": 0.537, "200 K": 0.647, "250 K": 0.728, "300 K": 0.79, "400 K": 0.875, "500 K": 0.929, "600 K": 0.964}}, "dielectric_response": {"method": "Perturbation theory in r²SCAN+rVV10 by our DFT code, on a shifted 2×2×2 mesh, with the ions' part from the harmonic modes at Γ. One soft mode can dominate that part in a cell.", "known_error": "These weren't themselves checked against measurements. In 356 oxide cells both constants were a median 2% above those of a method in VASP, whose static constant erred by about 25% against measured oxides. That one was 1.6 to 1.8 times too high for five of nine films with much La or Zr, and only 0.4 to 0.6 of the four highest measured constants, those of Nb₂O₅, SrTa₂O₆, LaLuO₃ and a bismuth borate.", "electronic_dielectric_constant": 2.94, "static_dielectric_constant": 9.56, "mean_born_charges_e": {"La": 3.92, "N": -2.18, "O": -1.86, "Si": 3.23}}, "run_times": ["r²SCAN+rVV10 relaxation, perturbation theory with a field and Allen–Feldman sums in our DFT code (102 atoms): 473 s on 16 vCPUs (AMD EPYC)."]}